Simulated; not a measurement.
{"formula": "Ca2LaAu3", "space_group": "P4/mmm", "property": "orbital make-up of the electronic states", "method": {"name": "r²SCAN, with Löwdin's projections of the states", "program": "our DFT code", "known_error": "In our tests on 61 crystals, our DFT code and VASP agreed within 0.05 eV on a centre and 1 point on a share nine times in ten, but another choice of orbitals often changes a share by 10 to 60% of itself, and typically moves a centre by 0.1 eV, or by 0.3 for an early metal's d and 0.7 for a metal's p."}, "notes": ["Our DFT code projects the states on free atoms' orbitals, made orthogonal by Löwdin's method, and our own script averages over energy, so counts and shares are approximate.", "A shell's centre is the mean energy of the middle 80% of its filled states, over all its element's atoms, and its marks are the means around their 10% and 90% points. Its count includes its share of the bonds, so a formally empty shell has one too.", "Energies are from the Fermi level, and states are counted down to −12 eV, or −17 for La 5d. A shell may have gaps between its marks, so its centre is a mean and needn't be a level. Weight in a distant band can pull a mark far out, and the centre too.", "Densities of states are of both spins, and are converged to about 5%, except beside narrow peaks and in dips. Those at the Fermi level are averaged over about 0.1 eV, so beside a steep edge they take in its tail.", "The rest of the states lies in shells that aren't named, such as most elements' outer s, or in no orbital, as between the atoms. Most metals' empty p shells aren't projected on, so their neighbours' counts and shares take in part of that weight.", "The empty d shell of Ca is projected on for the shares, and not for the counts.", "The d shells of Ca and La are wide enough to take in part of the neighbours' states, so their weight in the filled states and at the Fermi level can be too high.", "The f shell of La is empty in the free atom, so its count is mixed in from other states, and its weight in the filled states and at the Fermi level depends much on the projection.", "These states are calculated without spin–orbit coupling, which would split Au 5d."], "caution": "The crystal's structure or ground state is in some doubt; see the notes after the results.", "structure": {"cell": {"a": 3.667, "c": 11.009}, "sites": [["Ca", "2g", 0, 0, 0.3391], ["La", "1a", 0, 0, 0], ["Au", "1d", 0.5, 0.5, 0.5], ["Au", "2h", 0.5, 0.5, 0.1711]], "relaxed_in": "r²SCAN", "starting_structure": "a calculated one from the Alexandria database"}, "values": {"filled_shells": {"La 5d": {"electrons_per_atom": 2.4, "centre_eV": -2.53, "lower_mark_eV": -5.5, "upper_mark_eV": -0.3}, "La 4f": {"electrons_per_atom": 0.2, "centre_eV": -2.28, "lower_mark_eV": -5.1, "upper_mark_eV": -0.1}, "Au 5d": {"electrons_per_atom": 9.7, "centre_eV": -4.78, "lower_mark_eV": -5.3, "upper_mark_eV": -4.1}}, "states_at_the_fermi_level_per_eV_per_atom": 0.64, "mean_states_per_eV_per_atom_in_ranges_from_the_fermi_level": {"−1.5 to 0 eV": 0.42, "−0.3 to 0 eV": 0.64, "0 to 0.3 eV": 0.69, "0 to 1.5 eV": 0.78}, "shares_at_the_fermi_level_percent": {"Ca 3d": 27, "La 5d": 25, "Au 5d": 5, "La 4f": 4, "the rest": 39}, "states_at_the_fermi_level_per_eV_per_atom_of_its_element": {"Ca 3d": 0.52, "La 5d": 0.95, "La 4f": 0.15, "Au 5d": 0.066}}, "ground_state": {"method": "r²SCAN", "program": "our DFT code", "energy_above_hull_meV_per_atom": 45, "magnetic_order": "none"}, "notes_on_the_results": {"notes": ["Within 1.5 eV of the Fermi level the density of states, per eV and atom and averaged over about 0.1 eV, is highest (1.01) at the upper end of that range. Within 1.5 eV of the Fermi level it is lowest (0.10) at the lower end of that range.", "The remaining notes are on the crystal's structure and ground state.", "Another structure of this formula, one from Alexandria in space group Cmmm, lies 7 meV per atom below the crystal."]}, "run_times": {"this_property": ["Our DFT code, r²SCAN single point with density of states, 2 runs (6 atoms, 400 k-points, 1,944-point k-mesh for the density of states): 78 to 81 s each on 4 vCPUs (Intel Xeon).", "Of these, the runs added for the analysis of the shells (methods run: r²SCAN) used 5.4 vCPU-minutes.", "Of these, the runs added for the analysis of the Fermi level (methods run: r²SCAN) used 5.2 vCPU-minutes.", "A calculation may also rest on runs that weren't added for it."]}}